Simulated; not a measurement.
{"formula": "Ca3Pd4Bi8", "space_group": "Pbam", "property": "optical response and colour of a metal", "method": {"name": "r²SCAN+rVV10", "program": "dft", "known_error": "In our tests on 21 metals, its reflectance near 633 nm missed the measured one by 4 percentage points in the median, but by 19 to 28 in copper, TiN and AuAl₂, and in an earlier test by 38 in VN."}, "notes": ["The spectrum is that of independent particles, without local fields or spin–orbit coupling. The free electrons' damping isn't calculated, but taken as 0.1 eV. The transitions between bands are smeared by 0.1 eV, and their lifetimes, which would smooth peaks and dips, are left out.", "A reflectance is a flat surface's at normal incidence, and the colour is that of its mirror reflection in daylight. They and ε are means over polarisations. The film is free-standing and has that mean ε, and the sunlight is AM1.5G. The sphere is far smaller than the wavelength, and a value for a range is a mean over photon energy.", "The lowest plasmon is taken as the first energy at which ε₁ rises through zero with an ε₂ under 2, or under 5 if that zero is sharp. The strongest peak of energy loss can lie far higher. Over 8 eV ε₁ often grazes zero, so the plasmon can be many eV wide, and another zero could have counted. Its energy hasn't been tested against measurement."], "values": {"unscreened_plasma_energy_of_free_electrons_eV": 3.33, "least_unscreened_plasma_energy_over_polarisations_eV": 2.49, "polarisation_of_plasmon_and_onset": "along c", "lowest_plasmon_eV": 13.8, "interband_onset_eV": null, "reflectance_percent": {"450 nm": 50, "550 nm": 58, "633 nm": 61, "650 nm": 61}, "permittivity_at_633_nm": {"ε1": -7.4, "ε2": 19}, "interband_ε2": {"0.5 eV": 83, "0.75 eV": 53, "1 eV": 38, "1.25 eV": 34, "1.5 eV": 28, "2 eV": 18, "3 eV": 10, "5 eV": 7.9}, "plasmonic_quality_−ε1/ε2_at_633_nm": 0.4, "colour_CIELAB": {"L*": 81, "a*": 0, "b*": 7, "C*": 7}, "sunlight_absorbed_by_an_opaque_piece_percent": 38, "daylight_through_a_10_nm_film_percent": 28, "width_of_hyperbolic_range_eV": 0.0, "absorption_of_a_small_sphere_in_water_um2_per_um3": {"400 to 700 nm": 21, "700 to 1350 nm": 4.7}, "mean_interband_ε2_from_800_to_2500_nm": 44}, "structure": {"cell": {"a": 10.841, "b": 17.048, "c": 4.173}, "sites": [["Ca", "2a", 0, 0, 0], ["Ca", "4g", 0.1415, 0.3005, 0], ["Pd", "4g", 0.072, 0.8243, 0], ["Pd", "4h", 0.0454, 0.4217, 0.5], ["Bi", "4g", 0.1287, 0.5379, 0], ["Bi", "4h", 0.1053, 0.1439, 0.5], ["Bi", "4h", 0.1106, 0.7137, 0.5], ["Bi", "4h", 0.1966, 0.9137, 0.5]], "relaxed_in": "r²SCAN+rVV10", "starting_structure": "a measured one from the Crystallography Open Database"}, "ground_state": {"method": "r²SCAN+rVV10", "program": "dft", "energy_above_hull_meV_per_atom": 0, "magnetic_order": "none"}, "notes_on_the_results": {"notes": ["The free electrons' plasma energy is 3.33 eV (3.0 along a, 2.5 along b and 4.2 along c). The plasmon is given for light polarised along c, where the crystal conducts best. That polarisation's ε₁ first rises through zero at 3.12 eV, but with an ε₂ of 8.2 that is too damped to count as a plasmon. The lowest zero that is sharp, or has little loss, is the plasmon at 13.80 eV.", "For light polarised along c, the ε₂ of the transitions between bands is already over 1 at 0.3 eV, the lowest energy that is looked at, so no onset is given. A clear window, in which it stays under 1 just above the plasmon, is looked for only where the plasmon lies under 5 eV.", "At 633 nm, depending on the polarisation, it reflects 66% along a, 59% along b and 58% along c, a contrast of 8 points.", "The absorption of a small sphere of it in water has no strong, clear peak between 0.5 and 5 eV, but rises to 66 μm² per μm³ by 5 eV. The sphere's plasmon needs ε₁ near −3.5 and a small ε₂.", "From 3.12 eV to 4.97 eV, ε₁ is negative for one polarisation and positive for another, and that is the widest of several such stretches. But to count as hyperbolic it has to be larger in size than ε₂ in both, and no such range is 0.05 eV wide. Within that stretch it comes nearest at 4.44 eV, where ε is −2.8 + 8.6i along a, −2.0 + 9.2i along b and 0.99 + 8.1i along c."]}, "run_times": {"this_property": ["r²SCAN+rVV10 single point with independent-particle optics (30 atoms, 84 k-points, 281 empty bands): 3.1 h on 16 vCPUs (AMD EPYC)."]}}